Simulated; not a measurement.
{"formula": "FrAuNpSe3", "space_group": "Cmcm", "property": "relaxed structure and formation energy", "method": {"name": "r²SCAN+rVV10", "program": "dft", "known_error": "On compounds of Pa to Cm in our tests, with or without rVV10, it missed over 50 measured formation enthalpies by 0.07 to 0.08 eV per atom and 147 volumes by 2.2% on average."}, "notes": ["DFT took every step of the relaxation. No distortion of lower symmetry was looked for, except any that an order of spins or orbitals brings, so the crystal may be unstable against one.", "The values with spin–orbit coupling rest on a further run, with no atom moved and the spins started along c. All the others leave it out. With Pa to Cm we haven't tested the coupling's effect on the formation energy against measurement, and it can differ much between functionals and between programs.", "The hull is built from a list of measured and predicted phases of these elements, in the same method. Most of those were relaxed by a learned potential and then loosely by DFT, which in a few left the potential's cell as it was.", "A label such as Se1 counts that element's sites, in the structure's order.", "Our list of phases has no other structure of this formula, so none was compared.", "Nearly all the compounds of Fr from which the hull is built are copies of like elements' compounds, so a missing competing phase is likelier than usual.", "A partly filled 5f shell has several states in r²SCAN, and a calculation can end in one that is up to 0.1 eV per atom above the lowest, with another gap and another ranking of the magnetic orders.", "The moments on neptunium are the spins alone, without the orbital moment, which opposes the spin and is usually as large or larger. The real moments on neptunium, and their order, may be quite different, or they may vanish.", "Francium and neptunium have no stable isotopes, so this crystal is radioactive.", "r²SCAN+rVV10 can choose the wrong magnetic order, or give one to a crystal that really has none."], "caution": "Some of these results are doubtful; see the notes after them.", "structure": {"cell": {"a": 4.203, "b": 16.094, "c": 10.723}, "sites": [["Fr", "4c", 0, 0.2534, 0.25], ["Au", "4c", 0, 0.5427, 0.25], ["Np", "4a", 0, 0, 0], ["Se", "4c", 0, 0.9407, 0.25], ["Se", "8f", 0, 0.3816, 0.5405]], "relaxed_in": "r²SCAN+rVV10", "before_relaxation": {"source": "a guess, made by putting other elements into another crystal's structure, with its cell estimated from like compounds, by learned potentials and a fit to DFT's volumes", "space_group": "Cmcm", "cell": {"a": 4.258, "b": 16.353, "c": 10.837}, "sites": [["Fr", "4c", 0, 0.2545, 0.25], ["Au", "4c", 0, 0.5445, 0.25], ["Np", "4a", 0, 0, 0], ["Se", "4c", 0, 0.9416, 0.25], ["Se", "8f", 0, 0.3824, 0.5397]]}}, "values": {"formation_energy_eV_per_atom": -1.285, "energy_above_hull_meV_per_atom": 0, "band_gap_eV": 0.7, "gap_is_direct": false, "least_direct_gap_eV": 0.78, "density_g_per_cm3": 8.19, "volume_Å3_per_atom": 30.22, "magnetic_order": "ferromagnetic", "kind_of_order_is_decided_in_this_method": false, "net_moment_μB_per_formula_unit": 3.0, "formation_energy_with_spin_orbit_eV_per_atom": -1.273, "band_gap_with_spin_orbit_eV": 0.62, "dimensions_of_bonding": 3, "is_polar": false, "nearest_neighbours_Å": {"Au–Se": 2.56, "Np–Se": 2.85, "Fr–Se": 3.67}, "neighbours": {"Fr": "8 Se (2 at 3.67, 2 at 3.74 and 4 at 3.77 Å)", "Au": "4 Se (2 at 2.56 and 2 at 2.67 Å) [AuSe₄ tetrahedron, angles 104 to 123°]", "Np": "6 Se (2 at 2.85 and 4 at 2.87 Å) [NpSe₆ octahedron, angles 85 to 95°]", "Se1": "2 Au at 2.67 Å, 2 Np at 2.85 Å and 2 Fr at 3.67 Å", "Se2": "1 Au at 2.56 Å, 2 Np at 2.87 Å and 3 Fr (1 at 3.74 and 2 at 3.77 Å)"}, "shortest_distances_of_other_pairs_Å": {"Au–Np": 3.47, "Fr–Au": 3.99}, "lowest_mixture_of_other_formulas": [{"formula": "NpSe2", "space_group": "Pbcm", "share_of_atoms": 0.5, "formation_energy_eV_per_atom": -1.643, "structure_is_by_analogy": true}, {"formula": "FrAuSe", "space_group": "Pmma", "share_of_atoms": 0.5, "formation_energy_eV_per_atom": -0.816, "structure_is_by_analogy": true}], "energy_above_that_mixture_meV_per_atom": -56}, "notes_on_the_results": {"notes": ["Through its 4 Se, Au shares edges with 4 Np, and corners with 2 Au (Au–Se–Au 104°). Through its 6 Se, Np shares edges with 4 Au and 2 Np, and corners with 2 Np (Np–Se–Np 141°). That count leaves out Fr.", "The formation energy is relative to bcc Fr (a calculated form, as the solid has never been made), fcc Au, α-Np and trigonal Se.", "The relaxed crystal is itself among the listed phases, one built by analogy with a form of CsAuUSe₃.", "The magnetic order is undecided, since the states that were compared may fill their orbitals differently.", "The band gap is indirect, from the zone-boundary point k = (0, 1, 0) to a point near k = (0.5, 0.5, 0.42). Both edges of the gap belong to the majority spin. The least direct gap within one spin lies at the zone-boundary point k = (0, 1, 0). r²SCAN puts the filled 5f levels of neptunium too high and the empty ones too low, so the real gap may be much wider than r²SCAN's. Here k is in the reciprocal axes of the conventional cell.", "Spin–orbit coupling changes the gap by at most a third, and on average narrows the direct gaps by under a third of the least one, so the bands are taken not to be inverted by it."]}, "run_times": {"relaxation_and_ground_state": ["r²SCAN+rVV10 single point, 16 runs (spin-polarised): from 1.7 min (12 atoms, 48 k-points, light settings) to 26 min (24 atoms, 60 k-points) on 16 vCPUs, summing to 2.9 h.", "r²SCAN+rVV10 single point, 2 runs (12 atoms, 48 k-points, spin-polarised, light settings): 3.8 to 9.2 min each on 4 vCPUs (Intel Xeon).", "r²SCAN+rVV10 relaxation, 3 runs (spin-polarised): from 3.3 min (12 atoms, 120 k-points, 2 steps) to 9.4 min (24 atoms, 36 k-points, 4 steps) on 16 vCPUs, summing to 19 min.", "r²SCAN+rVV10 relaxation (24 atoms, 36 k-points, spin-polarised, 4 steps): 15 min on 32 vCPUs (Intel Xeon).", "r²SCAN+rVV10 single point with band energies, 5 runs (12 atoms, spin-polarised): from 76 s (120 k-points, bands at 72 k-points) to 6.2 min (120 k-points, bands at 10 k-points) on 16 vCPUs, summing to 21 min.", "r²SCAN+rVV10+SOC single point with band energies, 2 runs (12 atoms, 48 k-points): 5.5 min (bands at 13 k-points) and 19 min (with a search for the band edges over many further k-points) on 16 vCPUs (Intel Xeon).", "Together these used 73 vCPU-hours."]}}